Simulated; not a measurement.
{"formula": "Sr7TiN6", "space_group": "Pbcn", "property": "relaxed structure and formation energy", "method": {"name": "r²SCAN", "program": "dft", "known_error": "On compounds other than oxides and halides in our tests, it missed measured formation enthalpies by 0.06 eV per atom and volumes by 1.6% on average. Its competing phases and elements may have used any of our builds. Put on one zero, their energies agreed within 0.13 meV per atom in nine of ten, but about one magnetic run in fifty ended in another state."}, "notes": ["A learned potential took the relaxation's first steps, and DFT finished it. No distortion of lower symmetry was looked for, except any that an order of spins or orbitals brings, so the crystal may be unstable against one.", "The hull is built from a list of measured and predicted phases of these elements, in the same method. Most of those were relaxed by a learned potential and then loosely by DFT, which in a few left the potential's cell as it was.", "In our tests the cohesive energies of 22 transition metals missed by 0.4 eV per atom on average, and a compound carries its elements' errors in proportion.", "A label such as Sr1 counts that element's sites, in the structure's order.", "The formation energy is relative to fcc Sr (ferromagnetic in r²SCAN, unlike the real metal; the moments lower that metal by about 8 meV per Sr atom), ω-Ti (lower in r²SCAN than its usual form) and N₂ molecules.", "Our list of phases has no other structure of this formula, so none was compared.", "The relaxed crystal is itself among the listed phases, one from the Materials Project.", "The gap in r²SCAN is typically 20 to 30% too narrow, by our tests."], "values": {"formation_energy_eV_per_atom": -0.98, "energy_above_hull_meV_per_atom": 0, "cohesive_energy_eV_per_atom": 4.26, "band_gap_eV": 1.92, "gap_is_direct": true, "least_direct_gap_eV": 1.92, "density_g_per_cm3": 4.63, "volume_Å3_per_atom": 19.1, "magnetic_order": "none", "dimensions_of_bonding": 3, "is_polar": false, "nearest_neighbours_Å": {"Ti–N": 1.94, "Sr–N": 2.51}, "neighbours": {"Sr1": "4 N (2 at 2.64 and 2 at 2.72 Å) [SrN₄, with angles of 70, 73, 130 and 132°]", "Sr2": "5 N (4 at 2.55 to 2.77 and 1 at 3.21 Å) [1 more N at 3.67 Å]", "Sr3 and Sr4": "5 N at 2.51 to 3.06 Å", "Ti": "4 N (2 at 1.94 and 2 at 1.96 Å) [TiN₄ tetrahedron]", "N1": "1 Ti at 1.94 Å and 6 Sr at 2.57 to 3.21 Å", "N2": "1 Ti at 1.96 Å and 5 Sr at 2.51 to 2.77 Å", "N3": "6 Sr at 2.51 to 2.68 Å"}, "shortest_distances_of_other_pairs_Å": {"Sr–Ti": 3.21, "Sr–Sr": 3.28}, "lowest_mixture_of_other_formulas": [{"formula": "Sr4TiN4", "space_group": "P-1", "share_of_atoms": 0.643, "formation_energy_eV_per_atom": -1.145, "structure_is_from": "the Materials Project"}, {"formula": "Sr2N", "space_group": "R-3m", "share_of_atoms": 0.214, "formation_energy_eV_per_atom": -0.683, "structure_is_from": "the Materials Project"}, {"formula": "SrN", "space_group": "C2/m", "share_of_atoms": 0.143, "formation_energy_eV_per_atom": -0.679, "structure_is_from": "the Materials Project"}], "energy_above_that_mixture_meV_per_atom": -1}, "structure": {"cell": {"a": 11.635, "b": 6.632, "c": 13.859}, "sites": [["Sr", "4c", 0, 0.0566, 0.25], ["Sr", "8d", 0.0369, 0.2345, 0.5219], ["Sr", "8d", 0.2063, 0.3909, 0.1201], ["Sr", "8d", 0.233, 0.3398, 0.8731], ["Ti", "4c", 0, 0.5627, 0.25], ["N", "8d", 0.0551, 0.3913, 0.3531], ["N", "8d", 0.1255, 0.2621, 0.7072], ["N", "8d", 0.1649, 0.0912, 0.9974]], "relaxed_in": "r²SCAN", "before_relaxation": {"source": "a calculated one from the Materials Project", "space_group": "Pbcn", "cell": {"a": 11.775, "b": 6.688, "c": 13.922}, "sites": [["Sr", "4c", 0, 0.053, 0.25], ["Sr", "8d", 0.0371, 0.2339, 0.5202], ["Sr", "8d", 0.2082, 0.3898, 0.1207], ["Sr", "8d", 0.231, 0.34, 0.8728], ["Ti", "4c", 0, 0.5582, 0.25], ["N", "8d", 0.0584, 0.3862, 0.3515], ["N", "8d", 0.1243, 0.2665, 0.7053], ["N", "8d", 0.1642, 0.0912, 0.9973]]}}, "notes_on_the_results": {"notes": ["Through its 4 to 5 N, each Sr shares edges with 0 to 7 Sr and 1 to 2 Ti, and corners with 10 to 18 Sr (Sr–N–Sr 80 to 170°) and 0 to 1 Ti. Through its 4 N, Ti shares edges with 8 Sr, and corners with 6 Sr.", "No moments survive from a start with parallel spins.", "The band gap is direct, at Γ."]}, "run_times": {"relaxation_and_ground_state": ["The learned potential PET-MAD, first guess at the structure, which DFT may not use (56 atoms): 18 s on 4 vCPUs (AMD EPYC).", "r²SCAN single point, 2 runs (56 atoms): 23 s (40 k-points) and 33 s (8 k-points, spin-polarised) on 16 vCPUs (AMD EPYC).", "r²SCAN relaxation (56 atoms, 8 k-points, 5 steps): 22 s on 16 vCPUs (AMD EPYC).", "r²SCAN single point with band energies, 2 runs (56 atoms, 8 k-points): 14 s (bands at 5 k-points) and 44 s (bands at 48 k-points) on 16 vCPUs (AMD EPYC).", "Together these used 37 vCPU-minutes."]}}